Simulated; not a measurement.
{"material": "monolayer PdS₂ on Cu(100)", "family": "contacts to monolayer semiconductors", "design": {"channel": "PdS2", "contact": "Cu", "face": "(100)"}, "system": "monolayer PdS₂ on Cu(100)", "channel": "PdS₂", "contact": "Cu", "contact_structure": "fcc", "contact_face": "(100)", "method": "One unstrained sheet on a slab of the contact, relaxed in r²SCAN+rVV10 by our DFT code, with 0.1 eV of Gaussian smearing, from a structure that the learned potential PET-MAD had chosen and relaxed. The free sheet's HSE06 band edges, with spin–orbit shifts from r²SCAN in VASP, are placed by the electrostatic potential at the sheet's innermost atoms. The values are the cells' weighted mean.", "check_against_measurements": {"summary": "Against published spectra of 18 monolayers on clean conductors (such as those of Bruix et al.), hole barriers were 0.20 eV off (root mean square, and 0.64 at worst), and the change from one channel to another 0.13 eV off, while three monolayer transistors' electron barriers (Xing et al. and Liu et al.) were 0.16 to 0.63 eV under the calculated ones. The change from one contact to another is much less sure: in those spectra it was 0.23 eV off, no better than predicting no change (0.20), and in devices, mostly of thicker flakes that were calculated as one sheet, it was 0.34 eV off against 0.42, a gain that rests on one laboratory's series, with only 5 of 14 large calculated changes measured at half their size or more. One more measured contact gave no result, as its relaxation didn't settle. A later comparison, with one spectrum each of MoSSe, WSSe, PtTe₂, phosphorene, arsenene and PbI₂ (such as that of Sakano et al.), was worse: their hole barriers were 0.38 eV off (0.73 for phosphorene), and a change of channel 0.41 eV, against 0.73 for predicting none. Beyond those, only the dichalcogenides of Mo and W, PtSe₂, InSe and GaSe were compared. The other properties, the metallic compounds and most of the other contacts weren't.", "properties": {"electron barrier": {"bar": "missed, with an error of 0.23 eV in a change of contact in spectra, against 0.20 for predicting no change, though it met the bar in devices and, over all the spectra, for a change of channel", "least_change_taken_as_resolved": "0.45 eV"}, "hole barrier": {"bar": "missed, with an error of 0.23 eV in a change of contact in spectra, against 0.20 for predicting no change, though it met the bar in devices and, over all the spectra, for a change of channel", "least_change_taken_as_resolved": "0.45 eV"}}, "failed": {"a barrier's change between two contacts, against spectra": "an error in a change of 0.23 eV, against a bar of 0.40 and 0.20 for predicting no change, though it beat that against devices"}}, "limits": "This is an ideal, clean and static contact to an undoped sheet, unlike a metal that is evaporated straight onto one. The free sheet's edges are moved rigidly, which leaves out the contact's screening of the gap and the mixing of their states. Barriers read from transistors can be far lower. Only pure Fe, Co and Ni have spin, and no charge density wave is looked for, though a contact's free top layer can relax into one. The sheet can shift one thin slab's work function by up to about 0.3 eV.", "caution": "Some of these results are doubtful; see the notes after them.", "definitions": "The electron barrier is the sheet's conduction edge less the Fermi level, and the hole barrier the Fermi level less its valence edge. The spacing is between the two facing planes of atoms. The work of separation parts the two without letting either relax.", "free_sheet": {"structure": "pentagonal", "lattice_A": [5.407, 5.526], "ionisation_energy_eV": 6.224, "electron_affinity_eV": 3.987}, "values": {"electron_barrier_eV": 0.53, "hole_barrier_eV": 1.707, "work_function_of_slab_underside_eV": 4.603, "vacuum_level_change_on_adding_sheet_eV": 0.015, "rigid_work_of_separation_J_per_m2": 1.293, "spacing_between_outer_planes_A": 2.052}, "cells": [{"contact_thickness": "5 planes", "contact_strains": [0.0346, 0.0123], "area_A2": 59.76, "weight": 0.5, "values": {"electron_barrier_eV": 0.531, "hole_barrier_eV": 1.706, "work_function_of_slab_underside_eV": 4.584, "vacuum_level_change_on_adding_sheet_eV": 0.029, "rigid_work_of_separation_J_per_m2": 1.296, "spacing_between_outer_planes_A": 2.053}, "largest_force_eV_per_A": 0.02, "structure_from_learned_potential": {"cell_A": [[5.407, 5.526, 0.0], [-5.407, 5.526, 0.0], [0.0, 0.0, 24.362]], "symbols": ["S", "S", "Pd", "Pd", "S", "S", "S", "S", "Pd", "Pd", "S", "S", "Cu", "Cu", "Cu", "Cu", "Cu", "Cu", "Cu", "Cu", "Cu", "Cu", "Cu", "Cu", "Cu", "Cu", "Cu", "Cu", "Cu", "Cu", "Cu", "Cu", "Cu", "Cu", "Cu", "Cu", "Cu", "Cu", "Cu", "Cu", "Cu", "Cu", "Cu", "Cu", "Cu", "Cu", "Cu", "Cu", "Cu", "Cu", "Cu", "Cu", "Cu", "Cu", "Cu", "Cu", "Cu"], "positions_A": [[0.357, 6.9, 17.362], [1.859, 9.641, 17.149], [2.417, 7.521, 16.43], [5.212, 10.292, 16.66], [3.097, 10.931, 16.034], [4.601, 8.177, 15.885], [0.295, 12.401, 17.132], [1.934, 15.179, 17.34], [2.442, 13.053, 16.564], [5.178, 15.798, 16.381], [2.952, 16.355, 15.894], [4.615, 13.589, 15.959], [-0.024, 7.359, 13.928], [1.786, 5.537, 13.92], [3.592, 3.73, 13.874], [-1.826, 5.463, 13.85], [0.043, 3.672, 13.913], [1.832, 1.85, 13.863], [-3.632, 3.657, 13.898], [-1.795, 1.871, 13.873], [0.034, -0.003, 13.825], [-0.004, 9.199, 12.165], [1.785, 7.363, 12.2], [3.6, 5.549, 12.156], [-1.795, 7.367, 12.172], [0.005, 5.523, 12.211], [1.799, 3.693, 12.172], [-3.6, 5.518, 12.151], [-1.801, 3.673, 12.152], [0.013, 1.844, 12.161], [0.0, 0.0, 10.43], [-3.605, 3.684, 10.43], [-1.802, 1.842, 10.43], [3.605, 3.684, 10.43], [0.0, 7.368, 10.43], [1.802, 5.526, 10.43], [1.802, 1.842, 10.43], [-1.802, 5.526, 10.43], [0.0, 3.684, 10.43], [0.0, 1.842, 8.678], [-3.605, 5.526, 8.678], [-1.802, 3.684, 8.678], [3.605, 5.526, 8.678], [0.0, 9.21, 8.678], [1.802, 7.368, 8.678], [1.802, 3.684, 8.678], [-1.802, 7.368, 8.678], [0.0, 5.526, 8.678], [0.0, 3.684, 7.0], [1.802, 1.842, 7.0], [-1.802, 5.526, 7.0], [-1.802, 1.842, 7.0], [0.0, 0.0, 7.0], [-3.605, 3.684, 7.0], [1.802, 5.526, 7.0], [3.605, 3.684, 7.0], [0.0, 7.368, 7.0]]}, "structure_after_dft": {"cell_A": [[5.407, 5.526, 0.0], [-5.407, 5.526, 0.0], [0.0, 0.0, 24.362]], "symbols": ["S", "S", "Pd", "Pd", "S", "S", "S", "S", "Pd", "Pd", "S", "S", "Cu", "Cu", "Cu", "Cu", "Cu", "Cu", "Cu", "Cu", "Cu", "Cu", "Cu", "Cu", "Cu", "Cu", "Cu", "Cu", "Cu", "Cu", "Cu", "Cu", "Cu", "Cu", "Cu", "Cu", "Cu", "Cu", "Cu", "Cu", "Cu", "Cu", "Cu", "Cu", "Cu", "Cu", "Cu", "Cu", "Cu", "Cu", "Cu", "Cu", "Cu", "Cu", "Cu", "Cu", "Cu"], "positions_A": [[0.43, 6.888, 17.464], [1.923, 9.642, 17.147], [2.462, 7.521, 16.397], [5.271, 10.301, 16.662], [3.151, 10.929, 16.014], [4.668, 8.194, 15.812], [0.343, 12.405, 17.08], [2.0, 15.175, 17.356], [2.504, 13.06, 16.538], [5.237, 15.8, 16.341], [2.977, 16.337, 15.849], [4.722, 13.556, 15.991], [-0.035, 7.356, 13.926], [1.782, 5.56, 13.915], [3.577, 3.733, 13.883], [-1.827, 5.461, 13.826], [0.053, 3.679, 13.878], [1.837, 1.848, 13.834], [-3.637, 3.667, 13.863], [-1.808, 1.884, 13.851], [0.026, 0.006, 13.793], [-0.019, 9.199, 12.162], [1.782, 7.366, 12.183], [3.594, 5.552, 12.149], [-1.791, 7.373, 12.164], [0.005, 5.526, 12.193], [1.807, 3.698, 12.16], [-3.605, 5.519, 12.134], [-1.803, 3.676, 12.137], [0.013, 1.846, 12.144], [0.0, 0.0, 10.425], [-3.605, 3.684, 10.425], [-1.802, 1.842, 10.425], [3.605, 3.684, 10.425], [0.0, 7.368, 10.425], [1.802, 5.526, 10.425], [1.802, 1.842, 10.425], [-1.802, 5.526, 10.425], [0.0, 3.684, 10.425], [0.0, 1.842, 8.696], [-3.605, 5.526, 8.696], [-1.802, 3.684, 8.696], [3.605, 5.526, 8.696], [0.0, 9.21, 8.696], [1.802, 7.368, 8.696], [1.802, 3.684, 8.696], [-1.802, 7.368, 8.696], [0.0, 5.526, 8.696], [0.0, 3.684, 7.028], [1.802, 1.842, 7.028], [-1.802, 5.526, 7.028], [-1.802, 1.842, 7.028], [0.0, 0.0, 7.028], [-3.605, 3.684, 7.028], [1.802, 5.526, 7.028], [3.605, 3.684, 7.028], [0.0, 7.368, 7.028]]}}, {"contact_thickness": "6 planes", "contact_strains": [0.0346, 0.0123], "area_A2": 59.76, "weight": 0.5, "values": {"electron_barrier_eV": 0.529, "hole_barrier_eV": 1.708, "work_function_of_slab_underside_eV": 4.623, "vacuum_level_change_on_adding_sheet_eV": 0.001, "rigid_work_of_separation_J_per_m2": 1.291, "spacing_between_outer_planes_A": 2.05}, "largest_force_eV_per_A": 0.028, "structure_from_learned_potential": {"cell_A": [[5.407, 5.526, 0.0], [-5.407, 5.526, 0.0], [0.0, 0.0, 26.102]], "symbols": ["S", "S", "Pd", "Pd", "S", "S", "S", "S", "Pd", "Pd", "S", "S", "Cu", "Cu", "Cu", "Cu", "Cu", "Cu", "Cu", "Cu", "Cu", "Cu", "Cu", "Cu", "Cu", "Cu", "Cu", "Cu", "Cu", "Cu", "Cu", "Cu", "Cu", "Cu", "Cu", "Cu", "Cu", "Cu", "Cu", "Cu", "Cu", "Cu", "Cu", "Cu", "Cu", "Cu", "Cu", "Cu", "Cu", "Cu", "Cu", "Cu", "Cu", "Cu", "Cu", "Cu", "Cu", "Cu", "Cu", "Cu", "Cu", "Cu", "Cu", "Cu", "Cu", "Cu"], "positions_A": [[3.901, 5.022, 18.866], [5.542, 7.798, 19.078], [6.05, 5.672, 18.305], [8.786, 8.417, 18.121], [6.56, 8.971, 17.63], [8.224, 6.208, 17.704], [3.967, 10.57, 19.102], [5.468, 13.31, 18.886], [6.024, 11.191, 18.162], [8.818, 13.963, 18.4], [6.705, 14.604, 17.773], [8.21, 11.85, 17.618], [-0.03, 7.338, 15.636], [1.809, 5.554, 15.606], [3.64, 3.683, 15.563], [-1.827, 5.515, 15.666], [-0.016, 3.697, 15.656], [1.791, 1.891, 15.618], [-3.63, 3.619, 15.587], [-1.759, 1.829, 15.649], [0.032, 0.009, 15.6], [0.005, 9.202, 13.884], [1.802, 7.358, 13.884], [3.619, 5.529, 13.892], [-1.808, 7.358, 13.9], [-0.019, 5.521, 13.931], [1.798, 3.706, 13.888], [-3.597, 5.527, 13.906], [-1.799, 3.68, 13.943], [-0.001, 1.852, 13.905], [0.0, 0.0, 12.165], [-3.605, 3.684, 12.165], [-1.802, 1.842, 12.165], [3.605, 3.684, 12.165], [0.0, 7.368, 12.165], [1.802, 5.526, 12.165], [1.802, 1.842, 12.165], [-1.802, 5.526, 12.165], [0.0, 3.684, 12.165], [0.0, 1.842, 10.433], [-3.605, 5.526, 10.433], [-1.802, 3.684, 10.433], [3.605, 5.526, 10.433], [0.0, 9.21, 10.433], [1.802, 7.368, 10.433], [1.802, 3.684, 10.433], [-1.802, 7.368, 10.433], [0.0, 5.526, 10.433], [0.0, 3.684, 8.681], [1.802, 1.842, 8.681], [-1.802, 5.526, 8.681], [-1.802, 1.842, 8.681], [0.0, 0.0, 8.681], [-3.605, 3.684, 8.681], [1.802, 5.526, 8.681], [3.605, 3.684, 8.681], [0.0, 7.368, 8.681], [0.0, 5.526, 7.0], [1.802, 3.684, 7.0], [-1.802, 7.368, 7.0], [-1.802, 3.684, 7.0], [0.0, 1.842, 7.0], [-3.605, 5.526, 7.0], [1.802, 7.368, 7.0], [3.605, 5.526, 7.0], [0.0, 9.21, 7.0]]}, "structure_after_dft": {"cell_A": [[5.407, 5.526, 0.0], [-5.407, 5.526, 0.0], [0.0, 0.0, 26.102]], "symbols": ["S", "S", "Pd", "Pd", "S", "S", "S", "S", "Pd", "Pd", "S", "S", "Cu", "Cu", "Cu", "Cu", "Cu", "Cu", "Cu", "Cu", "Cu", "Cu", "Cu", "Cu", "Cu", "Cu", "Cu", "Cu", "Cu", "Cu", "Cu", "Cu", "Cu", "Cu", "Cu", "Cu", "Cu", "Cu", "Cu", "Cu", "Cu", "Cu", "Cu", "Cu", "Cu", "Cu", "Cu", "Cu", "Cu", "Cu", "Cu", "Cu", "Cu", "Cu", "Cu", "Cu", "Cu", "Cu", "Cu", "Cu", "Cu", "Cu", "Cu", "Cu", "Cu", "Cu"], "positions_A": [[3.957, 5.012, 18.811], [5.612, 7.788, 19.09], [6.118, 5.671, 18.276], [8.858, 8.406, 18.075], [6.595, 8.946, 17.578], [8.335, 6.165, 17.73], [4.037, 10.556, 19.204], [5.542, 13.304, 18.887], [6.073, 11.18, 18.131], [8.884, 13.967, 18.39], [6.764, 14.595, 17.747], [8.277, 11.86, 17.54], [-0.034, 7.352, 15.6], [1.793, 5.571, 15.585], [3.633, 3.691, 15.529], [-1.836, 5.512, 15.661], [-0.021, 3.719, 15.651], [1.778, 1.892, 15.62], [-3.632, 3.618, 15.559], [-1.752, 1.843, 15.613], [0.035, 0.009, 15.568], [-0.001, 9.204, 13.865], [1.801, 7.361, 13.869], [3.617, 5.532, 13.876], [-1.822, 7.358, 13.892], [-0.02, 5.523, 13.912], [1.793, 3.712, 13.881], [-3.594, 5.533, 13.894], [-1.797, 3.683, 13.922], [0.004, 1.856, 13.891], [0.0, 0.0, 12.155], [-3.605, 3.684, 12.155], [-1.802, 1.842, 12.155], [3.605, 3.684, 12.155], [0.0, 7.368, 12.155], [1.802, 5.526, 12.155], [1.802, 1.842, 12.155], [-1.802, 5.526, 12.155], [0.0, 3.684, 12.155], [0.0, 1.842, 10.438], [-3.605, 5.526, 10.438], [-1.802, 3.684, 10.438], [3.605, 5.526, 10.438], [0.0, 9.21, 10.438], [1.802, 7.368, 10.438], [1.802, 3.684, 10.438], [-1.802, 7.368, 10.438], [0.0, 5.526, 10.438], [0.0, 3.684, 8.704], [1.802, 1.842, 8.704], [-1.802, 5.526, 8.704], [-1.802, 1.842, 8.704], [0.0, 0.0, 8.704], [-3.605, 3.684, 8.704], [1.802, 5.526, 8.704], [3.605, 3.684, 8.704], [0.0, 7.368, 8.704], [0.0, 5.526, 7.032], [1.802, 3.684, 7.032], [-1.802, 7.368, 7.032], [-1.802, 3.684, 7.032], [0.0, 1.842, 7.032], [-3.605, 5.526, 7.032], [1.802, 7.368, 7.032], [3.605, 5.526, 7.032], [0.0, 9.21, 7.032]]}}], "notes_on_the_results": {"notes": ["the sheet is chemically bound, by over 1 J/m², so mixed states may lie in its gap, and the barriers only say where the free sheet's edges would lie"]}, "run_times": ["starting structure from the learned potential PET-MAD, 2 runs (57 to 66 atoms): 39 to 41 s each on 16 vCPUs (AMD EPYC).", "r²SCAN+rVV10 relaxation in our DFT code, 2 runs (57 to 66 atoms): 251 to 510 s each on 16 vCPUs (AMD EPYC).", "r²SCAN+rVV10 single point in our DFT code, 2 runs (57 to 66 atoms): 137 to 356 s each on 16 vCPUs (AMD EPYC).", "r²SCAN+rVV10 single points on the whole and its two parts in our DFT code, 2 runs (57 to 66 atoms): 110 to 184 s each on 16 vCPUs (AMD EPYC)."]}